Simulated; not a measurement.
{"formula": "Sr3Ca2Sb3", "space_group": "P6_3/mcm", "property": "relaxed structure and formation energy", "method": {"name": "r²SCAN+rVV10", "program": "dft", "known_error": "On compounds with a large volume per atom in our tests, it missed measured formation enthalpies by 0.06 eV per atom and volumes by 1.7% on average. Its competing phases and elements may have used any of our builds. Put on one zero, their energies agreed within 0.13 meV per atom in nine of ten, but about one magnetic run in fifty ended in another state."}, "notes": ["A learned potential took the relaxation's first steps, and DFT finished it. No distortion of lower symmetry was looked for, except any that an order of spins or orbitals brings, so the crystal may be unstable against one.", "The values with spin–orbit coupling rest on a further run, with no atom moved and the spins started along c. All the others leave it out.", "The hull is built from a list of measured and predicted phases of these elements, in the same method. Most of those were relaxed by a learned potential and then loosely by DFT, which in a few left the potential's cell as it was.", "The formation energy is relative to fcc Sr (ferromagnetic in r²SCAN+rVV10, unlike the real metal; the moments lower that metal by about 8 meV per Sr atom), fcc Ca and rhombohedral Sb.", "Our list of phases has no other structure of this formula, so none was compared."], "caution": "Some of these results are doubtful; see the notes after them.", "values": {"formation_energy_eV_per_atom": -1.197, "energy_above_hull_meV_per_atom": 15, "cohesive_energy_eV_per_atom": 3.53, "band_gap_eV": 0.0, "states_at_fermi_level_per_eV_per_atom": 0.016, "unenhanced_sommerfeld_coefficient_mJ_per_K2_per_mol_of_atoms": 0.04, "density_g_per_cm3": 4.37, "volume_Å3_per_atom": 33.63, "magnetic_order": "ferromagnetic", "kind_of_order_is_decided_in_this_method": false, "net_moment_μB_per_formula_unit": 0.99, "formation_energy_with_spin_orbit_eV_per_atom": -1.197, "band_gap_with_spin_orbit_eV": 0.0, "states_at_fermi_level_with_spin_orbit_per_eV_per_atom": 0.016, "dimensions_of_bonding": 3, "is_polar": false, "nearest_neighbours_Å": {"Sr–Sb": 3.23, "Ca–Sb": 3.39}, "neighbours": {"Sr": "5 Sb (2 at 3.23, 1 at 3.31 and 2 at 3.77 Å), 4 Ca at 3.97 Å and 2 Sr at 4.11 Å", "Ca": "6 Sb at 3.39 Å, 2 Ca at 3.54 Å and 6 Sr at 3.97 Å", "Sb": "5 Sr (2 at 3.23, 1 at 3.31 and 2 at 3.77 Å) and 4 Ca at 3.39 Å"}, "lowest_mixture_of_other_formulas": [{"formula": "Sr5Sb3", "space_group": "P6_3/mcm", "share_of_atoms": 0.6, "formation_energy_eV_per_atom": -1.224, "structure_is_from": "the Materials Project"}, {"formula": "Ca5Sb3", "space_group": "Pnma", "share_of_atoms": 0.4, "formation_energy_eV_per_atom": -1.196, "structure_is_from": "the Materials Project"}], "energy_above_that_mixture_meV_per_atom": 15}, "structure": {"cell": {"a": 9.364, "c": 7.085}, "sites": [["Sr", "6g", 0.2536, 0, 0.25], ["Ca", "4d", "1/3", "2/3", 0], ["Sb", "6g", 0.6075, 0, 0.25]], "relaxed_in": "r²SCAN+rVV10", "before_relaxation": {"source": "a calculated one from the Alexandria database", "space_group": "P6_3/mcm", "cell": {"a": 9.441, "c": 7.139}, "sites": [["Sr", "6g", 0.2539, 0, 0.25], ["Ca", "4d", "1/3", "2/3", 0], ["Sb", "6g", 0.6072, 0, 0.25]]}}, "notes_on_the_results": {"notes": ["The states at the Fermi level are averaged over about 0.1 eV. The mesh of k-points doesn't resolve so few, so they and the Sommerfeld coefficient are only rough.", "The relaxed crystal is itself among the listed phases, one from Alexandria.", "The magnetic order is undecided, since a rougher run with opposed spins, which are slight within the atomic spheres, ended near or below parallel spins and wasn't followed up. DFT often gives a metal weak moments that the real one lacks, so this one's may not be real.", "Any gap is under 0.05 eV, as the valence and conduction bands touch or nearly do. They are at most 0.02 eV apart.", "With spin–orbit coupling any gap is at most 0.02 eV.", "Its bands, in r²SCAN+rVV10, touch or overlap only slightly, and that functional can close a real gap."]}, "run_times": {"relaxation_and_ground_state": ["The learned potential PET-MAD, first guess at the structure, which DFT may not use (16 atoms): 11 s on 4 vCPUs (AMD EPYC).", "r²SCAN+rVV10 single point (16 atoms, 36 k-points, spin-polarised): 34 s on 4 vCPUs (AMD EPYC).", "r²SCAN+rVV10 single point, 11 runs: from 8 s (16 atoms, 150 k-points, light settings) to 37 s (32 atoms, 108 k-points, spin-polarised, light settings) on 16 vCPUs (AMD EPYC), summing to 3.3 min.", "r²SCAN+rVV10 relaxation, 2 runs (16 atoms, 96 k-points): 17 s (5 steps) and 21 s (spin-polarised, 6 steps) on 16 vCPUs (AMD EPYC).", "r²SCAN+rVV10 single point with band energies, 2 runs (16 atoms, 189 k-points, spin-polarised): 23 s (bands at 12 k-points) and 67 s (bands at 69 k-points) on 16 vCPUs (AMD EPYC).", "r²SCAN+rVV10 single point with density of states (16 atoms, 36 k-points, 288-point k-mesh for the density of states, spin-polarised): 42 s on 16 vCPUs (AMD EPYC).", "r²SCAN+rVV10+SOC single point with density of states (16 atoms, 36 k-points, 288-point k-mesh for the density of states): 4.7 min on 16 vCPUs (AMD EPYC).", "r²SCAN+rVV10+SOC single point with band energies (16 atoms, 36 k-points, bands at 12 k-points): 39 s on 16 vCPUs (AMD EPYC).", "Together these used 3.1 vCPU-hours."]}}